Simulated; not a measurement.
{"formula": "Sr3Ti2O7", "space_group": "I4/mmm", "property": "relaxed structure and ground state", "method": {"name": "MS2", "program": "VASP 6.6.1", "in_general": "The crystal is relaxed with density functional theory in VASP, a plane-wave PAW code, using MS2, a meta-GGA functional, with spin. DFT starts from a learned potential's guess (PET-MAD or PET-OMat) where that lies near the starting structure, and from the starting structure too where the guess goes far. A few collinear magnetic orders are tried wherever a moment survives, and the relaxation keeps the starting symmetry unless such an order lowers it. All this is at 0 K, for perfectly ordered crystals, without zero-point energy, spin–orbit coupling, a Hubbard U or long-range dispersion forces. VASP gives the energies, forces and stresses, and our own optimiser moves the atoms and the cell, with the stress corrected for the finite cutoff. In our tests, runs on one structure settled in states up to 0.17 eV per atom apart, and volumes were up to 8% too small."}, "structure": {"cell": {"a": 3.899, "c": 20.334}, "sites": [["Sr", "2a", 0, 0, 0], ["Sr", "4e", 0, 0, 0.1843], ["Ti", "4e", 0, 0, 0.4024], ["O", "2b", 0, 0, 0.5], ["O", "4e", 0, 0, 0.3064], ["O", "8g", 0, 0.5, 0.0961]], "relaxed_in": "MS2", "starting_structure": "a measured one from the Crystallography Open Database", "before_relaxation": {"space_group": "I4/mmm", "cell": {"a": 3.899, "c": 20.4}, "sites": [["Sr", "2a", 0, 0, 0], ["Sr", "4e", 0, 0, 0.185], ["Ti", "4e", 0, 0, 0.405], ["O", "2b", 0, 0, 0.5], ["O", "4e", 0, 0, 0.31], ["O", "8g", 0, 0.5, 0.095]]}}, "values": {"volume_Å3_per_atom": 12.88, "density_g_per_cm3": 5.05, "formation_energy_eV_per_atom": -3.217, "band_gap_eV": 2.28, "least_direct_gap_eV": 2.58, "magnetic_order": "none"}, "measured": ["Measured at an unlisted temperature: a = 3.899 Å and c = 20.400 Å (Roczniki Chemii 33, 239, 1959; COD 1530317). The relaxed volume is 0.3% smaller. In the measured cell, the relaxed fractional coordinates put every atom within 0.08 Å of its measured place."], "notes_on_the_results": {"notes": ["Relaxed Sr₃Ti₂O₇: space group I4/mmm, 12 atoms in the primitive cell, 12.88 Å³ per atom, 5.05 g/cm³", "Neighbours: Sr1 has 12 O at 2.76 Å [SrO₁₂ cuboctahedron]. Sr2 has 9 O (1 at 2.48, 4 at 2.65 and 4 at 2.76 Å). Ti has 6 O (5 at 1.95 and 1 at 1.98 Å) [TiO₆ octahedron]. O1 has 2 Ti at 1.98 Å (180° apart) and 4 Sr at 2.76 Å. O2 has 1 Ti at 1.95 Å and 5 Sr (1 at 2.48 and 4 at 2.76 Å). O3 has 2 Ti at 1.95 Å (178° apart) and 4 Sr (2 at 2.65 and 2 at 2.76 Å). The shortest Sr–Ti distance is 3.27 Å, Sr–Sr 3.75 Å and Ti–Ti 3.90 Å.", "Formation energy: −3.217 eV per atom, from fcc Sr (space group Fm-3m), hcp Ti (space group P6_3/mmc) and O₂ molecules.", "Magnetism: no moments survive from a start with parallel spins.", "Band gap (MS2): 2.28 eV, indirect, from the zone-boundary point k = (0.5, 0.5, 0) to Γ. The least direct gap is 2.58 eV, at Γ. Here k is in the reciprocal axes of the conventional cell."]}, "run_times": {"this_calculation": ["VASP, MS2 single point, 2 runs (12 atoms): 1.9 min (128 k-points) and 3.4 min (49 k-points, spin-polarised, light settings) on 4 vCPUs.", "The learned potential PET-OMat, finite-difference Hessian to precondition DFT's relaxation (12 atoms): 11 s on 4 vCPUs (AMD EPYC).", "VASP, MS2 relaxation (12 atoms, 49 k-points, 3 steps): 3.9 min on 4 vCPUs (Intel Xeon).", "VASP, MS2 single point with band energies (12 atoms, 64 k-points, bands at 76 k-points): 5.3 min on 4 vCPUs (Intel Xeon).", "Together these used 59 vCPU-minutes."]}}